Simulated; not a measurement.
{"property": "capture of carriers at a defect's level", "host": "monoclinic HfO₂", "formula": "HfO2", "space_group": "P2_1/c", "defect": "Sr on a site of Hf next to Zr on a site of Hf", "symbol": "Sr_Hf–Zr_Hf", "level": "(-1/-2)", "series": ["Capture at the levels of Sr_Hf–Zr_Hf in monoclinic HfO₂", "Capture at the (-1/-2) level of Sr_Hf in monoclinic HfO₂, alone and with a neighbouring defect", "Capture at the (-1/-2) level of Zr_Hf in monoclinic HfO₂, alone and with a neighbouring defect"], "method": "Every value is calculated by DFT, and not measured, in our plane-wave PAW DFT code. Each is under its method's name: the screened hybrid HSE06; DD-r²SCAN, which is r²SCAN with a share of 1/ε∞ = 0.22 of unscreened exact exchange; the middle-range hybrid HISS; or plain r²SCAN, whose gap is too narrow. The cell has 144 sites, on r²SCAN's lattice, with one mean-value k-point and smooth cutoffs centred on 510 eV (HSE06 and HISS) and 540 eV (DD-r²SCAN and r²SCAN). Each charge's start came from a search of many sites, shapes and spins in r²SCAN and HSE06, on an earlier build. HSE06 relaxed those starts. To find two states that a downhill path joins, one charge's structure is then given the other charge and relaxed. Each method relaxed both states at those spins, and followed each along the line through the minima, with closed shells kept unpolarised. Lower electronic states were searched for at both minima's structures, and not at the other points. The points take a looser SCF tolerance than the default, which moved a test's energy by under 0.2 meV. Where the carrier leaves its orbital on the defect, the difference of the two curves is extended as a straight line. Levels have Kumagai and Oba's correction (Phys. Rev. B 89, 195205), and count from that method's own band edges. The ions beyond the cell are added, as a second vibration that a point charge displaces, to the relaxation energies, Huang–Rhys factors, light, barriers and cross-sections. Cross-sections follow Alkauskas, Yan and Van de Walle (Phys. Rev. B 90, 075202), on each method's anharmonic curves. All take HSE06's electron–phonon coupling with the bands within 26 meV of the edge, uncorrected for the cell's charge, and a point charge's Sommerfeld factor at HSE06's harmonic mean mass. That analysis is by our own code. There is no spin–orbit coupling, dispersion term, vibrational entropy or narrowing of the gap by vibrations.", "lab_check": {"result": "This kind missed most of the marks that were set before it was compared with measurements. Only its levels passed. The figures are HSE06's, mostly for Si, Ge and GaN, and no gate oxide or silicon nitride was checked.", "levels": "Passed in HSE06 and DD-r²SCAN, and missed in the other two. 55 of 57 were found, and missed by 0.13 eV on average (10% of the gap), and by up to 0.67. DD-r²SCAN's missed by 0.13, HISS's by 0.18 and r²SCAN's by 0.28. Differences within a host missed by 0.14 eV, which is 90% of their mean size, though those over 0.2 eV had the right sign in 93% of pairs. The only three in oxides (Ga₂O₃ and ZnO) were all about 0.4 eV too shallow (34 to 71% of their depth). HSE06's gaps of GaN and AlN are 8% too narrow, and the other hybrids' 5 to 16% too wide. Oxides' gaps may be further off.", "relaxation_energies": "Missed. 20 were too large by 0.17 eV on average (53% of the measured mean), as an offset and not a factor, and the other hybrids' were larger still. In GaN about 0.07 eV of that comes from how the measured ones are defined. Changes within a host were good to 28%, and those over 0.1 eV had the right sign in 96% of pairs. Ten phonon energies were 37% too low, largely as they leave out the ions beyond the cell.", "light": "Missed. All 16 energies were too low, by 0.45 eV on average (17%; DD-r²SCAN's missed by 12% and HISS's by 11%) and by up to 1.3 in ZnO, though changes over 0.2 eV within a host all had the right sign. Ten widths in GaN were within 11% on average, but their order was unreliable.", "cross_sections": "Missed badly. 30 of 44 got a value. The 16 that release under three times their relaxation energy were off by a median factor of 10, and by up to 10⁵. The other 14 were off by a median factor of about 6,000, and by up to 10¹⁰ or more, nearly all too low, as were all 7 at attractive centres.", "barriers": "Missed. The cross-sections' own had a value for only 11, which missed by 0.02 eV on average, or as much as their size. Of the 16 classical barriers on the curves, 8 were under 0.1 eV, and the rest were 0.12 to 2.3 eV. So a high barrier or a small cross-section here doesn't show that the real capture is slow."}, "known_error": "A random sample, of 69 levels of 25 defects, was repeated in HSE06 in a cell about twice as large, at one k-point. In gaps over 2 eV the levels moved by 0.3% of the gap on average, the relaxation energies by 1.5% of their mean and the barriers by 5% of theirs. In narrower gaps those were 1.3%, 7% and 27%, the last mostly in a few cases. Cross-sections typically moved under twofold, but at worst by over 10⁵ (in Ge). By the later, fuller set of those repeats, about one in nine distances between the minima, and one in seven Huang–Rhys factors, moved by 10% or more. Searching 26 crossings in all coordinates changed their barriers by about 20% of their mean, and lowered 5 by over 0.1 eV. In a small cell, VASP's HSE06 repeated 172 sums of the two relaxation energies to 0.3% of their mean in the wider gaps, and to 0.5% in the narrower. In one more it ended in another electronic state, and was 55% higher. A barrier that rests on an extended curve is rough. Searching 61 defects again, with three times the random moves, found a lower state at 7 of their 183 stable charges (4%).", "definitions": "Q is the mass-weighted distance along the straight line from the higher charge's minimum (x = 0) to the lower's (x = 1). A charge's relaxation energy is its energy at the other's structure above its own minimum. Its phonon energy is from the cell's curvature along Q about that minimum, and its Huang–Rhys factor counts the phonons in its relaxation. A barrier on the curves is the least classical energy at which the two states meet, with the carrier at its band's edge. Tunnelling or a crossing off the line can make a real activation energy far lower, and a repulsive centre's field adds to it. Marcus's is (released − λ)²/4λ, for the mean relaxation energy λ, where the two are within twofold. A capture is inverted if it releases more than the final charge's relaxation energy. Light's energies are vertical ones, between the level and that band's edge. They're given where they lie in the gap and both charges keep the carrier on the defect, and don't show that it glows. A width is at half height, for a Gaussian. It takes one vibration along the line for all those in the cell, and so is narrower than they would give wherever soft and stiff ones both take part. A cross-section is for direct capture by many phonons alone, into one final structure, and is the coefficient over √(3kT/m), with the density-of-states mass. It leaves out capture through excited or hydrogen-like states, other vibrations, Auger capture and light, so a real one can be far larger. The carrier is taken to be in its band, though many oxides trap holes by themselves. A host's atom between the sites, with an empty site beside it, has sometimes just swung aside by about 1 Å, with its bonds whole. A small v is a vacancy.", "notes_with_values_in_HSE06_unless_they_name_another_method": ["In this host HSE06 traps a hole with no defect, about 0.11 eV from its band's edge. So a defect binds one only by as much as its level is deeper than that.", "Some of these results are doubtful; see the notes after them."], "band_gap_eV": {"HSE06": 5.72, "DD-r²SCAN": 6.58, "HISS": 6.58, "r²SCAN": 4.59}, "level_above_valence_band_eV": {"HSE06": 1.11, "DD-r²SCAN": 1.56, "HISS": 1.57, "r²SCAN": 0.45}, "distance_between_the_minima_u½Å": {"HSE06": 3.63, "DD-r²SCAN": 3.6, "HISS": 3.55, "r²SCAN": 3.44}, "longest_move_of_an_atom_Å": {"HSE06": 0.25, "DD-r²SCAN": 0.25, "HISS": 0.26, "r²SCAN": 0.23}, "part_of_each_relaxation_energy_from_ions_beyond_the_cell_eV": 0.28, "states": [{"charge": -1, "net_spin_μB": 1, "structure_in_HSE06": "One Sr lies on a 7-fold site of Hf, with 7 O at 2.27 to 2.48 Å. One Zr lies on a 7-fold site of Hf, with 7 O at 1.94 to 2.29 Å. Those two atoms are 3.94 Å apart.", "relaxation_is_a_rough_one_from_an_extended_curve_in": "HSE06, DD-r²SCAN and r²SCAN", "relaxation_energy_eV": {"HSE06": 1.26, "DD-r²SCAN": 1.37, "HISS": 1.44, "r²SCAN": 0.92}, "phonon_energy_meV": {"HSE06": 28, "DD-r²SCAN": 29, "HISS": 30, "r²SCAN": 24}, "Huang_Rhys_factor": {"HSE06": 39.0, "DD-r²SCAN": 42.0, "HISS": 42.0, "r²SCAN": 30.0}}, {"charge": -2, "net_spin_μB": 0, "structure_in_HSE06": "One Sr lies on a 7-fold site of Hf, with 7 O at 2.27 to 2.45 Å. One Zr lies on a 7-fold site of Hf, with 7 O at 1.93 to 2.28 Å. Those two atoms are 3.96 Å apart.", "relaxation_energy_eV": {"HSE06": 1.64, "DD-r²SCAN": 1.69, "HISS": 1.76, "r²SCAN": 1.4}, "phonon_energy_meV": {"HSE06": 29, "DD-r²SCAN": 29, "HISS": 30, "r²SCAN": 27}, "Huang_Rhys_factor": {"HSE06": 51.0, "DD-r²SCAN": 52.0, "HISS": 52.0, "r²SCAN": 44.0}}], "electron_capture": {"reaction": "Sr_Hf–Zr_Hf(-1) + e⁻ → Sr_Hf–Zr_Hf(-2)", "centre": "repulsive", "energy_released_eV": {"HSE06": 4.61, "DD-r²SCAN": 5.02, "HISS": 5.0, "r²SCAN": 4.14}, "Marcus's_barrier_eV": {"HSE06": 1.71, "DD-r²SCAN": 1.98, "HISS": 1.81, "r²SCAN": 1.91}, "emitted_light_eV": {"HSE06": 2.96, "DD-r²SCAN": 3.33, "HISS": 3.24, "r²SCAN": 2.74}, "its_width_at_0_K_eV": {"HSE06": 0.62, "DD-r²SCAN": 0.63, "HISS": 0.65, "r²SCAN": 0.59}, "absorbed_light_that_frees_the_carrier_eV": {"HISS": 6.44}, "direct_multiphonon_cross_section_at_300_K_cm²": {"HSE06": "under 1e-24", "DD-r²SCAN": "under 1e-24", "HISS": "under 1e-24", "r²SCAN": "under 1e-24"}, "in_HSE06": {"coupling_eV_per_u½Å": 0.021, "coupling_taken_at": "Sr_Hf–Zr_Hf(-1)", "Sommerfeld_factor_at_300_K": 0.009}}, "hole_capture": {"reaction": "Sr_Hf–Zr_Hf(-2) + h⁺ → Sr_Hf–Zr_Hf(-1)", "centre": "attractive", "energy_released_eV": {"HSE06": 1.11, "DD-r²SCAN": 1.56, "HISS": 1.57, "r²SCAN": 0.45}, "barrier_rests_on_an_extended_curve_in": "HSE06, DD-r²SCAN, HISS and r²SCAN", "barrier_on_the_curves_eV": {"HSE06": 0.01, "DD-r²SCAN": 0.01, "HISS": 0.0, "r²SCAN": 0.07}, "Marcus's_barrier_eV": {"HSE06": 0.02, "DD-r²SCAN": 0.0, "HISS": 0.0, "r²SCAN": 0.11}, "emitted_light_eV": {"HISS": 0.13}, "absorbed_light_that_frees_the_carrier_eV": {"HSE06": 2.76, "DD-r²SCAN": 3.25, "HISS": 3.34, "r²SCAN": 1.85}, "doubts_on_the_cross_section": "A value over 1.4e-14 cm² passes what s-wave scattering allows at 300 K, so it only shows that the capture is very fast.", "direct_multiphonon_cross_section_at_300_K_cm²": {"HSE06": 7.1e-14, "DD-r²SCAN": 6.9e-14, "HISS": 7.8e-14, "r²SCAN": 7.2e-15}, "its_range_among_the_hybrids_in_decades": 0.1, "in_HSE06": {"coupling_eV_per_u½Å": 0.0077, "coupling_taken_at": "Sr_Hf–Zr_Hf(-1)", "Sommerfeld_factor_at_300_K": 30.0, "coefficient_at_300_K_cm³_per_s": 4.7e-07, "cross_section_cm²": {"150 K": 1.6e-13, "450 K": 4.2e-14}, "its_activation_energy_near_300_K_eV": -0.03}}, "agreement_between_methods": {"the_level_lies": {"in the gap's lower half": "HSE06, DD-r²SCAN, HISS and r²SCAN"}, "the_lower_barrier_on_the_curves_is": {"the hole's": "HSE06, DD-r²SCAN, HISS and r²SCAN"}, "the_electron's_capture_is": {"inverted": "HSE06, DD-r²SCAN, HISS and r²SCAN"}, "the_hole's_capture_is": {"not inverted": "HSE06 and r²SCAN", "inverted": "DD-r²SCAN and HISS"}, "range_of_λ_among_the_hybrids_as_percent_of_its_mean": 10}, "atoms_in_HSE06": {"orbital_that_takes_the_carrier": "By Löwdin's projections at x = 0.5 and one k-point, which can make like atoms differ, it has 48% on O9 (mostly p) and 32% on O14 (mostly p), and 7% on the half of the atoms that is furthest from the defect.", "bonds_and_near_distances_that_change_most_Å_from_-1_to_-2": ["O9–O14 2.09 → 2.43", "O15–Hf2 2.110 → 2.249", "Hf3–O14 2.177 → 2.066", "O9–Sr1 2.368 → 2.266", "Hf1–O13 2.077 → 2.170", "Hf2–O9 2.029 → 1.938", "Hf1–O9 2.099 → 2.024"], "columns": "atom | place at x = 0, in Å from the defect's middle | move to x = 1, in Å | moments at x = 0 and 1, in μB | Bader charges likewise", "nearest_atoms": ["O1 | -0.28 0.47 -0.51 | -0.01 0.01 -0.01 | 0.00 0.00 | -1.33 -1.32", "O2 | 0.27 2.93 0.50 | 0.01 0.00 -0.01 | 0.00 0.00 | -1.35 -1.36", "O3 | 0.71 2.02 -2.16 | 0.00 -0.01 -0.01 | 0.00 0.00 | -1.36 -1.36", "O4 | 2.08 -0.09 1.26 | 0.01 -0.03 -0.03 | 0.00 0.00 | -1.41 -1.41", "O5 | 3.01 2.48 -1.19 | 0.00 -0.01 0.00 | 0.00 0.00 | -1.41 -1.41", "O6 | 2.50 -0.23 -1.40 | 0.00 0.00 0.00 | 0.00 0.00 | -1.41 -1.41", "O7 | 2.56 2.42 1.46 | 0.00 -0.02 -0.01 | 0.00 0.00 | -1.41 -1.41", "O8 | -2.27 -2.88 -1.33 | -0.01 0.00 -0.01 | 0.00 0.00 | -1.40 -1.40", "O9 | 0.73 -2.32 0.60 | -0.24 -0.06 0.00 | 0.53 0.00 | -1.02 -1.35", "O10 | -0.69 -0.59 2.36 | 0.00 0.01 -0.01 | 0.00 0.00 | -1.35 -1.35", "O11 | -2.71 -2.94 1.50 | -0.03 0.00 0.01 | 0.00 0.00 | -1.40 -1.39", "O12 | -3.16 -0.06 1.33 | -0.04 0.03 0.02 | 0.01 0.00 | -1.40 -1.41", "Hf1 | 0.98 -1.62 2.56 | 0.00 -0.07 -0.12 | 0.00 0.00 | 2.74 2.75", "Hf2 | 1.47 -3.99 -0.30 | -0.02 0.12 0.10 | 0.00 0.00 | 2.76 2.74", "O13 | 1.66 -0.18 3.89 | 0.00 -0.02 -0.03 | 0.00 0.00 | -1.41 -1.41", "O14 | 2.58 -2.77 1.46 | 0.13 -0.05 0.01 | 0.37 0.00 | -1.17 -1.41", "Hf3 | 3.20 -4.30 2.87 | 0.01 0.03 -0.02 | 0.02 0.00 | 2.76 2.76", "O15 | 2.52 -5.43 -1.43 | 0.00 0.00 0.02 | 0.00 0.00 | -1.41 -1.42"]}, "curves_in_HSE06": {"columns": "x | Q in u½Å | the cell's energy in eV above its own minimum, of Sr_Hf–Zr_Hf(-1) | of Sr_Hf–Zr_Hf(-2). Brackets mark a point that the curve leaves out, as one charge's electrons are changing their state there or before it, and a dash one that wasn't obtained.", "points": ["-1.33 | -4.84 | 2.616 | (7.983)", "-1.01 | -3.65 | 1.418 | 5.884", "-0.68 | -2.47 | 0.619 | 4.047", "-0.35 | -1.28 | 0.159 | 2.562", "0.00 | 0.00 | 0.000 | 1.361", "0.25 | 0.91 | 0.071 | 0.752", "0.50 | 1.81 | 0.271 | 0.329", "0.75 | 2.72 | 0.569 | 0.081", "1.00 | 3.63 | (0.770) | 0.000", "1.33 | 4.81 | (0.907) | 0.135", "1.69 | 6.13 | (1.356) | 0.596", "2.06 | 7.48 | (2.140) | 1.398", "2.45 | 8.90 | (3.318) | 2.600"]}, "host_crystal": {"primitive_cell_Å": ["5.1136 0.0000 -0.0068", "0.0000 5.1816 0.0000", "-0.8647 0.0000 5.2237"], "supercell_matrix": [[-1, 2, -1], [1, 2, 1], [2, -1, -1]], "nearest_image_Å": 12.4, "means_over_directions_in_r²SCAN": {"optical_permittivity": 4.55, "static_permittivity": 17.6, "mean_longitudinal_optical_phonon_meV": 83}, "masses_of_one_band_and_valley_in_HSE06": {"electron": {"density_of_states": 1.6, "harmonic_mean": 1.3}, "hole": {"density_of_states": 3.1, "harmonic_mean": 2.7}}}, "notes_on_the_results": {"notes_with_values_in_HSE06_unless_they_name_another_method": ["Sr_Hf–Zr_Hf(-1) is never the lowest charge (a negative U), by at least 0.02 eV: 0 and -2 are equal at 1.14 eV from the valence band's edge."]}, "run_times": ["HSE06 relaxation and search for lower electronic states in our DFT code, 3 runs (144 atoms): 29 to 32 s each on one H100.", "HSE06 in our DFT code: both charges' relaxations, the points of both curves, and the searches for lower electronic states (144 atoms): 247 s on one H100.", "HSE06 relaxation of the perfect supercell, and band edges in the primitive cell, in our DFT code (144 atoms): 19 s on one H200.", "HSE06 electron–phonon couplings with the band edges in our DFT code (144 atoms): 127 s on one H100.", "DD-r²SCAN in our DFT code: both charges' relaxations, the points of both curves, and the searches for lower electronic states (144 atoms): 314 s on one H100.", "DD-r²SCAN relaxation of the perfect supercell, and band edges in the primitive cell, in our DFT code (144 atoms): 17 s on one H200.", "HISS in our DFT code: both charges' relaxations, the points of both curves, and the searches for lower electronic states (144 atoms): 372 s on one H100.", "HISS relaxation of the perfect supercell, and band edges in the primitive cell, in our DFT code (144 atoms): 49 s on one H200.", "r²SCAN in our DFT code: both charges' relaxations, the points of both curves, and the searches for lower electronic states (144 atoms): 1,409 s on 32 vCPUs (AMD EPYC 9755).", "r²SCAN relaxation of the perfect supercell, and band edges in the primitive cell, in our DFT code (144 atoms): 20 s on 32 vCPUs (AMD EPYC)."]}